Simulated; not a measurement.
{"material": "perovskite SrSnO₃, as a (110) film at +2% biaxial strain", "wanted": "its permittivity, soft modes and gap, as a capacitor's dielectric", "series": ["perovskite SrMO₃, as a (110) film at +2% biaxial strain: M changes", "perovskite SrSnO₃, as a (hkl) film at +2% biaxial strain: the film's plane changes", "perovskite ASnO₃, as a (110) film at +2% biaxial strain: A changes", "perovskite SrSnO₃, as a (110) film under biaxial strain: the strain changes"], "method": "Plane-wave PAW DFT in VASP 6.6.1 (a patched build, r10), at 0 K and without spin, in a neutral periodic cell, Sr₄Sn₄O₁₂. It has a cutoff of 600 eV, mostly the GW potentials, a correction for Pulay stress, and 16 k-points, moved a quarter of a step off Γ. The learned potential PET-MAD searched for distortions from 34 shaken starts, in 2 orientations, and PBEsol relaxed its lowest 3 minima and went on from the lowest. Each functional relaxed the atoms and the lattice itself, and went on downhill wherever a vibration at Γ was unstable, alone or with a strain, whose stiffness was taken from the learned potential. So only distortions with this cell's period were tried. The film is a bulk cell with no surfaces, which can stretch and shear out of its plane. Its strain is counted from the stress-free cell's lattice in the same functional, made cubic at its own volume, and is positive in tension. Force constants are by central differences: along all 57 directions in PBEsol, and along the soft and polar ones (11 in r²SCAN+rVV10 and 11 in the LDA) in the others, with PBEsol's between the rest. Optical permittivities and Born charges are by perturbation theory, which VASP doesn't have for meta-GGAs. So each permittivity that is labelled r²SCAN+rVV10 has that functional's structure and forces, but PBEsol's optical part and Born charges on that structure. For fields of 1 MV/cm, the atoms are relaxed at fixed strain under the field's forces on their zero-field Born charges, with the symmetry that the field leaves. Gaps are on a finer mesh through Γ. A hybrid's is for the r²SCAN+rVV10 structure, as PBEsol's gap there plus the hybrid's change from it on a coarse mesh. The dielectric-dependent hybrid is PBE0 with its share of exact exchange set to 1 over PBEsol's mean optical permittivity there.", "definitions": "Permittivities are relative and at fixed strain, for one domain with classical ions at 0 K, and have no part from moving walls, hopping defects or carriers. a, b and c are the conventional axes of the ideal perovskite structure, as this cell deforms them. Where it shears them, values along a, b and c are along the three perpendicular directions that lie nearest to them. A mean is a third of the trace. A numerical range is for every force constant being 0.1 eV/Å² stiffer or softer, and a permittivity is given as over a value where a direction that carries a dipole is too flat to resolve. The permittivity between two fields is the change in electric displacement over the change in field, each applied to the relaxed cell. An axis's soft mode is the lowest transverse vibration that gives at least a tenth of the ions' permittivity along it, or else the one that gives most. Where several give about a tenth, a slight change in the forces can change which that is. Even with no strain, a film's plane can split equal vibrations, and so their share. A negative frequency is an imaginary one. A polar distortion is one that allows a polarisation which the ions on their ideal sites wouldn't, and may be only a dopant's off-centring. Shifts are from the nearest ideal sites, less the anions' mean shift. Their polarisation has no part from the electrons, and includes that of the atoms that move around a dopant or vacancy, which isn't ferroelectricity. Space groups hold within 0.012 Å, and coordinations are Hoppe's effective ones. A cell's framework is the bonds of the cations on Sn's sites, up to 1.3 times each one's mean length. The cell counts as its phase while it keeps most of the ideal framework's bonds, gains few others, and keeps roughly its shape, so it may be tilted, distorted, or rebuilt around a dopant.", "known_errors": ["Against measurements, where the first method is judged by marks that were set beforehand. In these checks alone, a cell with any polar distortion counts as having a 1/ε of 0, since none of the measured crystals is ferroelectric.", "1/ε of zirconates, hafnates, scandates and like perovskites at room temperature, in r²SCAN+rVV10, PBEsol and the LDA: 22 values are off by a mean 10%, 13% and 11%, or with signs −2.5%, −8% and −2.3% (mark 20%). That passes.", "1/ε between undoped oxides or their axes, in r²SCAN+rVV10, PBEsol and the LDA: 20 changes are off by 23%, 24% and 26% of their mean size (mark 50%); the sign is right in 20, 20 and 20 of 20 (mark 80%). That passes. Scored again afterwards, with each polar cell's own permittivity: 20 changes are off by 24%, 26% and 26% of their mean size; the sign is right in 20, 19 and 20 of 20.", "Anatase's soft mode under strain, with no measurement on strained rutile, in r²SCAN+rVV10, PBEsol and the LDA: 3 changes are off by 113%, 121% and 62% of their mean size (mark 50%); the sign is right in 3, 3 and 3 of 3 (mark 100%). That misses.", "The permittivity in a field has no check against measurements for such oxides.", "Undoped oxides' soft modes at room temperature, in r²SCAN+rVV10, PBEsol and the LDA: 11 values are off by a mean 17%, 27% and 15%, or with signs −14%, −27% and −9% (mark 15%). That misses.", "Lattice constants from rutile to RuO₂, IrO₂ and SnO₂, in r²SCAN+rVV10, PBEsol and the LDA: 6 changes are off by 10%, 17% and 16% of their mean size (mark 20%); the sign is right in 6, 6 and 6 of 6 (mark 100%). That passes.", "Undoped oxides' lattice constants at room temperature, in r²SCAN+rVV10, PBEsol and the LDA: 12 values are off by a mean 0.2%, 0.3% and 1.2%, or with signs −0.2%, −0.3% and −1.2% (mark 0.5%). That passes.", "Undoped oxides' optical permittivity, which for the first method is PBEsol's on its structure, in r²SCAN+rVV10, PBEsol and the LDA: 7 values are off by a mean 15%, 16% and 15%, or with signs 15%, 16% and 15% (mark 10%). That misses.", "Undoped oxides' gaps, mostly optical ones, in HSE06, the dielectric-dependent hybrid, r²SCAN+rVV10, PBEsol and the LDA: 18 values are off by a mean 8%, 6%, 29%, 42% and 40%, or with signs −2.6%, 3.0%, −29%, −42% and −40% (mark 10%); 11 changes are off by 38%, 20%, 38%, 48% and 43% of their mean size (mark 50%); the sign is right in 10, 11, 10, 9 and 10 of 11 (mark 80%). That passes.", "A ferroelectric cell's permittivity is that of one frozen domain. So a dopant or strain that makes it more polar can lower it here, and yet raise it at room temperature, by bringing the Curie point nearer. No such permittivity has a check against measurements.", "A finer k-mesh moved a soft mode's force constant by up to 0.1 eV/Å² in rutile, anatase and SrTiO₃, which is about 3% of a permittivity of 100, and 30% of one of 1,000. Equivalent axes can differ by as much. Four cases were repeated whole on finer meshes, which moved their gaps by under 1%.", "In the first 63 repeats in Quantum ESPRESSO, with other potentials, PBEsol's 1/ε differed by a median 3%. Soft crystals differed more: KTaO₃'s permittivity was about 330 here and 2,500 there, and BaO's 109 and 75.", "The learned potential slightly favours polar forms. Of the first 135 cells that were searched again from another seed, two ended lower, by 1 and 4 meV per formula unit. "], "static_permittivity_normal_to_the_film": {"r²SCAN+rVV10": 15.5, "PBEsol": 16.5, "LDA": 15.6}, "static_permittivity_along_a_b_c": {"r²SCAN+rVV10": [16.3, 16.3, 18.6], "PBEsol": [16.9, 16.9, 20.9], "LDA": [15.9, 15.9, 19.3]}, "mean_static_permittivity": {"r²SCAN+rVV10": 17.1, "PBEsol": 18.3, "LDA": 17.0}, "principal_static_permittivities": {"r²SCAN+rVV10": [15.5, 17.2, 18.6], "PBEsol": [16.5, 17.3, 20.9], "LDA": [15.6, 16.2, 19.3]}, "optical_permittivity_along_a_b_c": {"PBEsol on the r²SCAN+rVV10 structure": [4.55, 4.55, 4.57], "PBEsol": [4.6, 4.6, 4.62], "LDA": [4.46, 4.46, 4.47]}, "normal to the film": {"static_permittivity's_numerical_range": {"r²SCAN+rVV10": [15.2, 15.7], "PBEsol": [16.2, 16.8], "LDA": [15.3, 15.8]}, "permittivity_between_fields_of_±1_MV_per_cm": {"r²SCAN+rVV10": 15.6, "PBEsol": 16.4, "LDA": 15.5}, "polarisation_gained_in_each_field_uC_per_cm2": {"r²SCAN+rVV10": [1.3, 1.3], "PBEsol": [1.37, 1.37], "LDA": [1.29, 1.29]}, "energy_stored_in_each_field_J_per_cm3": {"r²SCAN+rVV10": [0.66, 0.66], "PBEsol": [0.69, 0.69], "LDA": [0.64, 0.64]}}, "soft_mode_along_a_b_c_per_cm": {"r²SCAN+rVV10": [144, 144, 146], "PBEsol": [144, 144, 116], "LDA": [155, 155, 120]}, "its_share_of_the_ions'_permittivity": {"r²SCAN+rVV10": [0.13, 0.13, 0.3], "PBEsol": [0.1, 0.1, 0.13], "LDA": [0.13, 0.13, 0.11]}, "the_cell's_lowest_and_highest_optical_vibration_per_cm": {"PBEsol": [97, 684]}, "gap_eV": {"r²SCAN+rVV10": 2.42, "PBEsol": 1.81, "LDA": 2.06, "HSE06": 3.36, "dielectric-dependent hybrid": 3.82}, "dielectric-dependent_hybrid's_share_of_exact_exchange": 0.22, "space_group": {"r²SCAN+rVV10": "Pnma", "PBEsol": "Pnma", "LDA": "Pnma"}, "a_b_c_A": {"r²SCAN+rVV10": [4.044, 4.044, 4.118], "PBEsol": [4.048, 4.048, 4.125], "LDA": [4.008, 4.008, 4.086]}, "angles_deg": {"r²SCAN+rVV10": [90.0, 90.0, 92.1], "PBEsol": [90.0, 90.0, 92.2], "LDA": [90.0, 90.0, 92.3]}, "volume_per_formula_unit_A3": {"r²SCAN+rVV10": 67.29, "PBEsol": 67.54, "LDA": 65.58}, "mean_polar_shift_of_Sn_along_a_b_c_A": {"r²SCAN+rVV10": [0.0, 0.0, 0.0], "PBEsol": [0.0, 0.0, 0.0], "LDA": [0.0, 0.0, 0.0]}, "mean_angle_at_the_anions_that_join_octahedra_deg": {"r²SCAN+rVV10": 157.8, "PBEsol": 155.7, "LDA": 155.5}, "as_a_film": {"normal_along_a_b_c": [0.71, 0.71, 0.0], "mean_stress_in_the_plane_GPa": {"r²SCAN+rVV10": 5.1, "PBEsol": 4.4, "LDA": 4.7}, "energy_over_the_stress-free_cell_meV_per_formula_unit": {"r²SCAN+rVV10": 42.8, "PBEsol": 35.8, "LDA": 36.9}}, "what_explains_them_in_r²SCAN+rVV10": {"by_element": {"Sr": {"mean_bond_A": 2.686, "shortest_bond_A": 2.527, "coordination": 8.3, "largest_shift_A": 0.21, "mean_PBEsol_born_charge_along_a_b_c_e": [2.53, 2.53, 2.53]}, "Sn": {"mean_bond_A": 2.073, "shortest_bond_A": 2.061, "coordination": 6.0, "largest_shift_A": 0.0, "mean_PBEsol_born_charge_along_a_b_c_e": [4.29, 4.29, 4.36]}, "O": {"largest_shift_A": 0.42, "mean_PBEsol_born_charge_along_a_b_c_e": [-2.27, -2.27, -2.3]}}, "framework's_bonds": {"ideal": 24, "lost": 0, "new": 0}, "valence_edge": {"over_the_mean_potential_at_the_oxygen_cores_eV": 121.79, "elements'_shares": {"O": 0.95}}, "conduction_edge": {"over_the_mean_potential_at_the_oxygen_cores_eV": 124.21, "elements'_shares": {"O": 0.51, "Sn": 0.45}}}, "changes": {"from": "perovskite SrSnO₃, as a (110) film at 0% biaxial strain", "1000 over the static permittivity normal to the film": {"r²SCAN+rVV10": 2.5, "PBEsol": 3.3, "LDA": 3.0, "methods_agree_on_the_sign": "yes"}, "1000 over the mean static permittivity": {"r²SCAN+rVV10": -3.9, "PBEsol": -3.4, "LDA": -3.3, "methods_agree_on_the_sign": "yes"}, "the permittivity between fields of ±1 MV/cm normal to the film": {"r²SCAN+rVV10": -0.6, "PBEsol": -1.0, "LDA": -0.8, "methods_agree_on_the_sign": "yes"}, "the gap, in eV": {"r²SCAN+rVV10": -0.25, "PBEsol": -0.2, "LDA": -0.21, "HSE06": -0.27, "dielectric-dependent hybrid": -0.32, "methods_agree_on_the_sign": "yes"}}, "second_code": {"method": "PBEsol in Quantum ESPRESSO 7.5, with PseudoDojo's norm-conserving potentials at 100 Ry, on VASP's PBEsol structure and k-points. It has its own optical permittivity, Born charges and forces, with the ions free only along VASP's responses to fields. A negative inverse means that this structure is unstable there.", "1000_over_each_principal_static_permittivity": {"VASP": [47.8, 57.7, 60.6], "Quantum ESPRESSO": [46.8, 56.9, 59.5]}, "mean_optical_permittivity": {"VASP": 4.6, "Quantum ESPRESSO": 4.61}, "its_pressure_less_VASP's_GPa": 0.6}, "r²SCAN+rVV10_structure": {"cell_A": [[3.968, 3.968, 0.0], [4.118, -4.118, 0.0], [0.0, 0.0, -8.236]], "fractional_positions": {"Sr": "0.9912 0.9657 0.5000; 0.0088 0.0343 0.0000; 0.5088 0.4657 0.5000; 0.4912 0.5343 0.0000", "Sn": "0.0000 0.5000 0.7500; 0.0000 0.5000 0.2500; 0.5000 0.0000 0.7500; 0.5000 0.0000 0.2500", "O": "0.0615 0.5153 0.5000; 0.9385 0.4847 0.0000; 0.2900 0.2881 0.7836; 0.4385 0.0153 0.5000; 0.2900 0.2881 0.2164; 0.5615 0.9847 0.0000; 0.2100 0.7881 0.7836; 0.2100 0.7881 0.2164; 0.7900 0.2119 0.7164; 0.7100 0.7119 0.7164; 0.7900 0.2119 0.2836; 0.7100 0.7119 0.2836"}}, "run_times": ["a search with the learned potential PET-MAD, 2 runs (20 atoms): 63 to 77 s each on 16 vCPUs (Intel Xeon).", "PBEsol permittivity and Born charges by perturbation theory in Quantum ESPRESSO (20 atoms): 1,879 s on 16 vCPUs (Intel Xeon).", "PBEsol forces on displaced atoms in Quantum ESPRESSO, 3 runs (20 atoms): 240 to 289 s each on 16 vCPUs (AMD EPYC)."]}